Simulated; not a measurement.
{"formula": "SrLaMnSbO6", "space_group": "Pc", "property": "altermagnetism and spin splitting", "method": {"name": "r²SCAN+U (U = 1.7 eV on Mn)", "program": "dft", "known_error": "Its classing of a given order agreed with a second analysis for all 137 antiferromagnets in our tests, so it is as sure as the calculated order and structure."}, "notes": ["The values leave out spin–orbit coupling.", "The remaining notes are on the crystal's structure and ground state.", "In our tests on oxides of divalent Mn or Ni, the gap in r²SCAN with a U was mostly too narrow, by up to 1.8 eV.", "r²SCAN+U can choose the wrong magnetic order, or give one to a crystal that really has none."], "values": {"is_altermagnet": false, "largest_spin_moment_within_a_sphere_μB": 4.21, "best_other_order_less_best_altermagnet_meV_per_magnetic_atom": -0.2}, "structure": {"cell": {"a": 5.692, "b": 5.775, "c": 9.881, "beta": 125.2}, "sites": [["Sr", "2a", 0, 0.2154, 0], ["La", "2a", 0.4805, 0.295, 0.4988], ["Mn", "2a", 0.2421, 0.2454, 0.7503], ["Sb", "2a", 0.743, 0.2477, 0.2506], ["O", "2a", 0.0711, 0.054, 0.296], ["O", "2a", 0.4305, 0.4549, 0.212], ["O", "2a", 0.5061, 0.035, 0.7034], ["O", "2a", 0.5781, 0.2781, 0.0113], ["O", "2a", 0.8904, 0.2282, 0.4892], ["O", "2a", 0.9936, 0.4789, 0.7959]], "relaxed_in": "r²SCAN+U (U = 1.7 eV on Mn)", "starting_structure": "a calculated one from the Materials Project"}, "ground_state": {"method": "r²SCAN+U", "program": "dft", "energy_above_hull_meV_per_atom": 0, "magnetic_order": "antiferromagnetic"}, "notes_on_the_results": {"notes": ["In the calculated order, spins are opposed in 2/3 of the Mn–Mn pairs at 5.69 Å and in half at 5.75 Å. The real crystal's pattern can be another.", "It isn't an altermagnet, since a translation takes one spin's atoms to the other's, which makes the two spins' bands the same at every k-point. Of the orders that were searched, the best altermagnet lies within 0.5 meV per Mn of it, which is too close to rank. The two oppose about the same shares of the near pairs of spins, so a list of orders by those shares may show them as one."]}}